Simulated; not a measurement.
{"formula": "TlI3", "space_group": "Pnma", "property": "orbital make-up of the electronic states", "method": {"name": "r²SCAN+rVV10, with Löwdin's projections of the states", "program": "our DFT code", "known_error": "In our tests on 61 crystals, our DFT code and VASP agreed within 0.05 eV on a centre and 1 point on a share nine times in ten, but another choice of orbitals often changes a share by 10 to 60% of itself, and typically moves a centre by 0.1 eV, or by 0.3 for an early metal's d and 0.7 for a metal's p."}, "notes": ["Our DFT code projects the states on free atoms' orbitals, made orthogonal by Löwdin's method, and our own script averages over energy, so counts and shares are approximate.", "A shell's centre is the mean energy of the middle 80% of its filled states, over all its element's atoms, and its marks are the means around their 10% and 90% points. Its count includes its share of the bonds, so a formally empty shell has one too.", "Energies are from the valence-band top, and states are counted down to −17 eV. A shell may have gaps between its marks, so its centre is a mean and needn't be a level. Weight in a distant band can pull a mark far out, and the centre too.", "The shares of the highest filled and the lowest empty state are means over any states that are degenerate with them. Those within 0.3 eV can differ, since a flatter band nearby can outweigh that state.", "The rest of the states lies in shells that aren't named, such as most elements' outer s, or in no orbital, as between the atoms.", "These states are calculated without spin–orbit coupling, which would split I 5p and Tl 6p.", "The remaining notes are on the crystal's structure and ground state.", "The gap of a halide in r²SCAN+rVV10 is typically 25 to 35% too narrow, by our tests.", "With spin–orbit coupling a gap in r²SCAN+rVV10 is usually too narrow, so it needn't be nearer the real one than the gap without."], "structure": {"cell": {"a": 10.451, "b": 6.35, "c": 9.499}, "sites": [["Tl", "4c", 0.1682, 0.25, 0.0251], ["I", "4c", 0.1239, 0.25, 0.5421], ["I", "4c", 0.3497, 0.25, 0.3423], ["I", "4c", 0.4153, 0.25, 0.7633]], "relaxed_in": "r²SCAN+rVV10", "starting_structure": "a calculated one from the Materials Project"}, "values": {"filled_shells": {"Tl 6s": {"electrons_per_atom": 2.0, "centre_eV": -4.12, "lower_mark_eV": -5.0, "upper_mark_eV": -1.0}, "Tl 6p": {"electrons_per_atom": 0.9, "centre_eV": null, "lower_mark_eV": null, "upper_mark_eV": -0.9}, "I 5p": {"electrons_per_atom": 5.1, "centre_eV": -1.68, "lower_mark_eV": -4.2, "upper_mark_eV": -0.4}}, "shares_within_0.3_eV_of_the_valence_band_top_percent": {"I 5p": 93, "Tl 6s": 5, "Tl 6p": 1, "the rest": 1}, "shares_within_0.3_eV_of_the_conduction_band_bottom_percent": {"I 5p": 91, "Tl 6p": 4, "the rest": 5}, "shares_of_the_highest_filled_state_percent": {"I 5p": 93, "Tl 6s": 6, "Tl 6p": 1, "the rest": 1}, "shares_of_the_lowest_empty_state_percent": {"I 5p": 86, "Tl 6p": 8, "the rest": 6}}, "ground_state": {"method": "r²SCAN+rVV10", "program": "our DFT code", "energy_above_hull_meV_per_atom": 0, "magnetic_order": "none"}, "notes_on_the_results": {"notes": ["Part of Tl 6p lies far down, among the s bands, which pull its lower mark down to −12.5 eV, and can pull its centre too, which comes out at −3.74 eV, so neither is given as a value."]}, "run_times": {"this_property": ["Our DFT code, r²SCAN+rVV10 single point with density of states (16 atoms, 36 k-points, 324-point k-mesh for the density of states): 66 s on 16 vCPUs (AMD EPYC)."]}}